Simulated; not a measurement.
{"step": "CH3C(O)CHCHCHC* + O* → CH2C(O)CHCHCHC* + OH*", "face": "Rh(211)", "about": "Part of a network of reactions for the thermal atomic layer deposition of Rh on itself. The slab was cut from the crystal at rev-vdW-DF2's lattice (a = 3.811 Å), and is 8.4 Å thick, with its lowest 50% of atoms held. It has (111) terraces three atoms wide, between (100) steps. In rev-vdW-DF2's tests of this slab with Cl, CO and an adatom, a finer k-mesh than the energies' moved an energy of adsorption by up to 0.02 eV (1.3%), a wider cell (where the site was the same) by 0.006 eV (0.4%), and more held layers by 0.03 eV (1.7%), where the percentages are of those energies' mean size. The clean slab has no moment in rev-vdW-DF2, but r²SCAN+rVV10 has a magnetic state that is 2 meV an atom lower, which isn't used.", "method": "Plane-wave PAW DFT in our DFT code. rev-vdW-DF2 made the structures and vibrations, from starts that learned potentials proposed, and r²SCAN+rVV10, optB88-vdW and RPBE are single points on those structures. optB88-vdW is close kin to rev-vdW-DF2, so their agreement shows little, and RPBE has no dispersion, so it binds large fragments too weakly. A star marks what is adsorbed. Each fragment is alone in its cell on a clean face, where a film that grows is crowded and rough. Energies are electronic, with no zero-point energy unless they say so. The slab is Rh72, with its lowest 36 atoms held, in a cell of 1.07 nm² by 25 Å, with a dipole correction. Its k-mesh is 2×2 shifted for structures and 3×3 for energies, which are extrapolated from a Gaussian smearing of 0.2 eV. Each energy had a search for lower electronic states. rev-vdW-DF2's also tested for a magnet, and the other methods have spin only where it found one. Wavenumbers are with the slab held still, so by the reduced mass the stretch of a bond to one of its atoms is too low, by up to about half where that atom is much the lighter. Reactants and products are each at their lowest found, and apart, from runs that aren't among those timed here. Atoms count as bonded within 1.22 times the sum of their covalent radii plus 0.1 Å, and hollows of different stacking aren't told apart.", "search": "The learned potential PET-MAD began 18 scans and 40 guesses with the bonds half made, and refined the lowest, which it also tried at 24 other places. Another learned potential climbed from 32 copies of the lowest tops. DFT tried 3 of the lowest paths, and a lower one may exist. Moves between sites and conformers are taken to be faster than the step. One calculator jumped between all these structures, which is the likely cause of any warning on its trajectory's energy.", "known_errors": ["Against 15 barriers of small molecules on Ru, Rh, Ir and NiAl, derived from measurements (three are those of functionals that match molecular beams, one of them RPBE), the mean absolute error was 0.41 eV (46% of the mean size) in rev-vdW-DF2, 0.50 (55%) in r²SCAN+rVV10, 0.35 (39%) in optB88-vdW and 0.16 (18%) in RPBE. On average rev-vdW-DF2 put the 7 from the gas 0.56 eV (77%) too low, the 5 splittings on the surface 0.29 eV (31%) too low and the 3 recombinations 0.28 eV (22%) too high. In rev-vdW-DF2, 29 differences between them of over 0.2 eV (0.87 on average) were 58% off, and 86% had the right sign. So rev-vdW-DF2 missed our pass mark (0.2 eV and 25%, with differences under 50% off and 85% right in sign). RPBE met it. Trends between faces are barely tested. No measured case had a halogen, a precursor or a large ligand, or was on Mo or a silicide.", "A random 162 steps were searched again on PET-MAD alone, about three times as hard and from another seed. In rev-vdW-DF2 its top was over 0.1 eV lower (about 14% of a typical barrier) in 24, and that much higher in 11. Only 10 of the lower ones were converged saddles that lead to the products, and those were at most 0.5 eV lower.", "As a test of the program alone, VASP made r²SCAN+rVV10 single points on the same structures for 1099 steps of smaller fragments without spin. Its barriers differed from our DFT code's by a mean 0.004 eV (0.6% of their mean size), and by at most 0.03."], "outcome": "The top is a saddle that was converged on DFT's forces, with a negative curvature along its mode. DFT relaxations from its two sides gave the structures before and after it. Those could stop at 0.05 eV/Å, so either may be a shelf and no true minimum.", "top_above_the_reactants_eV": {"rev-vdW-DF2": 1.28, "r²SCAN+rVV10": 1.3, "optB88-vdW": 1.34, "RPBE": 1.6, "range": "0.32 eV, 23% of their mean size (0.06 eV without RPBE)"}, "reaction_energy_eV": {"rev-vdW-DF2": -0.09, "r²SCAN+rVV10": -0.24, "optB88-vdW": 0.01, "RPBE": 0.21, "range": "0.45 eV, 327% of their mean size (0.25 eV without RPBE)", "signs": "differ, but only by RPBE's"}, "rates": {"about": "By transition-state theory, at kT/h over the highest in free energy of the top and the two sides, with no tunnelling, diffusion or count of equivalent paths. Where two fragments meet, a constant is per site, and is to be multiplied by both coverages. The adsorbate's atoms vibrate harmonically on a rigid slab, with imaginary modes and those under 50 cm⁻¹ raised to that, which understates the entropy of what is loosely bound.", "°C": [200, 300, 400], "forward": {"rev-vdW-DF2_zero_point_change_to_the_top_eV": -0.14, "rev-vdW-DF2_prefactor_over_the_top_at_300_°C_per_s": "1.8e+12", "log10_rate_constant_per_s": {"rev-vdW-DF2": [0.1, 2.2, 3.7], "r²SCAN+rVV10": [-0.1, 2.1, 3.6], "optB88-vdW": [-0.5, 1.8, 3.3], "RPBE": [-3.3, -0.6, 1.4], "range": [3.4, 2.8, 2.3], "range_without_RPBE": [0.6, 0.4, 0.4]}}, "backward": {"rev-vdW-DF2_zero_point_change_to_the_top_eV": -0.13, "rev-vdW-DF2_prefactor_over_the_top_at_300_°C_per_s": "4.1e+12", "log10_rate_constant_per_s": {"rev-vdW-DF2": [-0.7, 1.7, 3.3], "r²SCAN+rVV10": [-2.5, 0.2, 2.1], "optB88-vdW": [-0.2, 2.1, 3.7], "RPBE": [-0.8, 1.5, 3.2], "range": [2.3, 1.9, 1.6], "range_without_RPBE": [2.3, 1.9, 1.6]}}}, "in_rev-vdW-DF2": {"apart": {"CH3C(O)CHCHCHC*": "C to 3 Rh; C to 1 Rh (×4); O to 1 Rh", "O*": "O to 2 Rh", "CH2C(O)CHCHCHC*": "C to 4 Rh; C to 1 Rh (×5); O to 1 Rh", "OH*": "O to 2 Rh"}, "along_the_path": {"before": {"eV_against_the_top_on_the_structures_mesh": -0.67, "parting_C9–H11_Å": 1.1, "forming_H11–O14_Å": 2.39, "bonded": "C to 4 Rh; C to 1 Rh (×3); O to 1 Rh; O to 2 Rh"}, "top": {"eV_against_the_top_on_the_structures_mesh": 0.0, "parting_C9–H11_Å": 1.44, "forming_H11–O14_Å": 1.19, "bonded": "C to 4 Rh; C to 1 Rh (×3); O to 1 Rh; O to 2 Rh"}, "after": {"eV_against_the_top_on_the_structures_mesh": -0.12, "parting_C9–H11_Å": 1.96, "forming_H11–O14_Å": 1.01, "bonded": "C to 4 Rh; C to 1 Rh (×3); O to 1 Rh; O to 2 Rh"}}, "at_the_top": {"bonds_to_the_slab_Å": {"C1–Rh(s)": [2.11, 2.13, 2.13, 2.16], "C2–Rh(s)": [2.23], "C4–Rh(s)": [2.31], "C6–Rh(s)": [2.11], "O13–Rh(s)": [2.11], "O14–Rh(s)": [1.99, 1.99]}, "own_bonds_Å": {"C1–C2": 1.47, "C2–C4": 1.44, "C4–C6": 1.47, "C6–C8": 1.49, "C8–C9": 1.41, "C8–O13": 1.3, "H11–O14": 1.19}, "bader_charge_e": -1.34, "bader_charges_e": {"C1": -0.39, "C2": -0.06, "C4": -0.07, "C6": -0.11, "C8": 0.7, "C9": -0.16, "O13": -1.05, "O14": -0.88}, "work_function_eV": {"clean": 5.15, "with_it": 4.89}, "d_band_centre_of_the_bonded_atoms_when_clean_eV": -1.75, "largest_move_of_a_slab_atom_Å": 0.24, "wavenumbers_cm-1": "1157i 90 130 162 213 267 273 322 328 351 370 413 438 461 496 544 550 616 651 660 788 808 881 901 932 962 989 1079 1177 1189 1197 1243 1284 1315 1352 1386 1468 2850 3009 3030 3049 3117", "structure_Å": "C1 0.00 0.00 0.18; C2 0.76 0.86 1.09; H3 1.54 0.37 1.69; C4 0.45 2.22 1.44; H5 1.12 2.67 2.18; C6 -0.80 2.93 1.17; H7 -1.67 2.27 0.96; C8 -1.21 4.15 1.92; C9 -0.50 4.59 3.05; H10 -0.92 5.43 3.59; H11 0.55 5.21 2.27; H12 0.04 3.85 3.65; O13 -2.19 4.87 1.45; O14 1.26 5.77 1.50; Rh(s) -0.67 1.21 -1.44; Rh(s) 1.42 -0.44 -1.38; Rh(s) 0.02 -2.13 0.03; Rh(s) -2.05 -0.47 0.02; Rh(s) 1.72 2.11 -0.49; Rh(s) -0.35 3.77 -0.71; Rh(s) -2.40 5.43 -0.58; Rh(s) 0.06 6.43 0.05; Rh(s) 2.15 4.70 0.08"}}, "run_times": ["a search for a fragment's poses with the learned potential PET-MAD (85 atoms): 643 s on 16 vCPUs (AMD EPYC).", "a search for a step's saddles with the learned potential PET-MAD (86 atoms): 919 s on 16 vCPUs (AMD EPYC).", "rev-vdW-DF2 search for a saddle and its ends in our DFT code, with the learned potential PET-MAD choosing the steps (86 atoms): 1,361 s on 16 vCPUs (Intel Xeon).", "rev-vdW-DF2 relaxation of a slab in our DFT code (72 atoms): 34 s on 16 vCPUs (AMD EPYC).", "rev-vdW-DF2 single point on a slab in our DFT code, with a search for lower electronic states, 3 runs (72 to 86 atoms): 25 to 1,119 s each on 16 vCPUs (AMD EPYC, Intel Xeon).", "r²SCAN+rVV10 single point on a slab in our DFT code, with a search for lower electronic states, 2 runs (72 to 86 atoms): 122 to 173 s each on 16 vCPUs (AMD EPYC).", "optB88-vdW single point on a slab in our DFT code, with a search for lower electronic states, 2 runs (72 to 86 atoms): 38 to 79 s each on 16 vCPUs (AMD EPYC, Intel Xeon).", "RPBE single point on a slab in our DFT code, with a search for lower electronic states, 2 runs (72 to 86 atoms): 29 to 70 s each on 16 vCPUs (AMD EPYC, Intel Xeon).", "searches for saddles and their ends with a learned potential, and not DFT (86 atoms): 31 s on one shared H100.", "rev-vdW-DF2 force constants of an adsorbate by finite differences in our DFT code, 3 runs (86 atoms): 464 to 735 s each on 16 vCPUs (AMD EPYC)."]}